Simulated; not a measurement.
{"formula": "Ag2FeSnS4", "space_group": "I-42m", "property": "effective masses", "method": {"name": "r²SCAN without spin–orbit coupling or phonons, as the bare bands' conductivity masses, averaged over each edge's carriers at 300 K", "program": "The DFT code and BoltzTraP2 26.3.1"}, "notes": ["A carrier's mass is the harmonic mean over directions.", "The distance to the next band is the least at one k-point, among the states within 0.1 eV of the edge.", "The masses are averaged over magnetic domains.", "The moments are held in their order, which a real crystal may have lost at 300 K. Another order, even of nearly the same energy, can halve or double a heavy mass.", "The remaining notes are on the crystal's structure and ground state.", "r²SCAN can choose the wrong magnetic order, or give one to a crystal that really has none."], "caution": "Some of these results are doubtful; see the notes after them.", "values": {"electron_mass_mₑ": 1.0, "electron_masses_by_direction_mₑ": {"in the ab plane": 0.95, "along c": 1.3}, "electron_density_of_states_mass_mₑ": 1.2, "effective_density_of_conduction_states_at_300_K_per_cm3": 3.3e+19, "distance_to_the_next_conduction_band_of_its_spin_eV": 0.14, "hole_mass_mₑ": 3.4, "hole_masses_by_direction_mₑ": {"in the ab plane": 2.4, "along c": 15}, "hole_density_of_states_mass_mₑ": 6.2, "effective_density_of_valence_states_at_300_K_per_cm3": 3.9e+20, "distance_to_the_next_valence_band_of_its_spin_eV": 0.59}, "structure": {"cell": {"a": 5.544, "c": 11.897}, "sites": [["Ag", "4d", 0, 0.5, 0.25], ["Fe", "2a", 0, 0, 0], ["Sn", "2b", 0, 0, 0.5], ["S", "8i", 0.2408, 0.2408, 0.1139]], "relaxed_in": "r²SCAN", "starting_structure": "a calculated one from the Materials Project"}, "ground_state": {"method": "r²SCAN", "program": "dft", "energy_above_hull_meV_per_atom": 26, "magnetic_order": "antiferromagnetic"}, "notes_on_the_results": {"notes": ["HSE06 puts a band edge in another valley, so the masses may differ from these.", "The gap of these bands, 0.68 eV, is well under HSE06's, 1.71, but HSE06 can overstate the gaps of such compounds, so either may be the nearer.", "The magnetic cell is twice as large as the crystal's primitive cell. That folds the bands, so the next band can be the same one, brought from another wavevector.", "The remaining notes are on the crystal's structure and ground state.", "Without a U, the gap in r²SCAN of a compound with moments on an open d shell can be several times too narrow."], "on_the_method": {"known_error": "We have no test on magnets or on bands as narrow as its holes', whose masses depend strongly on the functional, and whose real carriers often hop as small polarons."}}, "run_times": {"this_property": ["r²SCAN single point with band energies, 7 runs (16 atoms, 128 k-points, spin-polarised): from 38 s (bands at 1 k-point) to 4.5 min (bands at 275 k-points) on 16 vCPUs, summing to 15 min.", "BoltzTraP2, band interpolation and Boltzmann transport (16 atoms, 6 bands, 601 irreducible k-points): 18 s on 4 vCPUs (AMD EPYC).", "Together these used 4.1 vCPU-hours."]}}